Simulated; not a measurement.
{"formula": "Li2Pt3B", "space_group": "P4_332", "property": "plasma frequency and Fermi velocity", "method": {"name": "r²SCAN", "program": "The DFT code and BoltzTraP2 26.3.1", "known_error": "In our tests on 28 metals, its plasma frequencies missed the measured ones by 13% in the median and were mostly too high, most of all in the magnets Fe and FeSn, at 1.7 and 2.6 times the measured."}, "notes": ["BoltzTraP2 interpolated the bands from 182 irreducible k-points. The sums over the Fermi surface are at 300 K, without spin–orbit coupling. The plasma frequency is Drude's, unscreened. All electrons are taken to have one mean free path λ, which isn't calculated. Correlations that make electrons heavier are left out."], "values": {"plasma_frequency_eV": 3.09, "rms_fermi_velocity_1e5_m_per_s": 4.2, "resistivity_times_mean_free_path_1e-16_ohm_m2": 23.5}, "structure": {"cell": {"a": 6.788}, "sites": [["Li", "8c", 0.4466, 0.4466, 0.4466], ["Pt", "12d", 0.125, 0.688, 0.562], ["B", "4a", 0.125, 0.125, 0.125]], "relaxed_in": "r²SCAN", "starting_structure": "a measured one from the Crystallography Open Database"}, "ground_state": {"method": "r²SCAN", "program": "dft", "energy_above_hull_meV_per_atom": 0, "magnetic_order": "none"}, "notes_on_the_results": {"notes": ["On their own k-mesh, these sums have 0.27 states per eV and atom at the Fermi level."]}, "run_times": {"this_property": ["r²SCAN single point with band energies, 7 runs (24 atoms, 128 k-points): from 12 s (bands at 19 k-points) to 1.7 min (bands at 320 k-points) on 16 vCPUs (AMD EPYC), summing to 6.0 min.", "BoltzTraP2, band interpolation and Boltzmann transport, 4 runs (24 atoms, 8 bands): from 3 s (19 irreducible k-points) to 5 s (182 irreducible k-points) on 4 vCPUs (AMD EPYC), summing to 14 s.", "Together these used 97 vCPU-minutes."]}}